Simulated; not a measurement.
{"formula": "Ba3ZnNb2O9", "space_group": "P-3m1", "property": "point defect", "of": {"defect": "Zn on Ba's site", "site": ["Ba", "2d", "1/3", "2/3", 0.3352]}, "method": {"name": "r²SCAN supercell at one k-point, searched from several starting structures in PBEsol, corrected for its size, and set against HSE06's band edges", "program": "VASP 6.6.1, with our DFT code for the band edges and the permittivity, and pydefect 0.10.1 for the correction"}, "notes": ["The remaining notes are on the crystal's structure and ground state.", "In a wide-gap oxide of Ti, V, Nb, Ta, Mo or W, the gap in r²SCAN is typically 0 to 15% below the measured edge of absorption, by our tests."], "caution": "Some of these results are doubtful; see the notes after them.", "structure": {"cell": {"a": 5.789, "c": 7.11}, "sites": [["Ba", "1a", 0, 0, 0], ["Ba", "2d", "1/3", "2/3", 0.3352], ["Zn", "1b", 0, 0, 0.5], ["Nb", "2d", "1/3", "2/3", 0.8227], ["O", "3e", 0.5, 0, 0], ["O", "6i", 0.1722, 0.8278, 0.6757]], "relaxed_in": "r²SCAN", "starting_structure": "a calculated one from the Materials Project"}, "values": {"host_band_gap_eV": 4.35, "stable_charges": [3, 2, 0], "further_charges_may_be_stable": true, "transition_levels": [{"charges": "+3/+2", "above_valence_band_eV": 0.72, "below_conduction_band_eV": 3.63}, {"charges": "+2/0", "above_valence_band_eV": 0.8, "below_conduction_band_eV": 3.55}], "formation_energy_with_fermi_level_at_valence_band_top_eV": {"+3": -0.28, "+2": 0.45, "0": 2.04}, "formation_energy_with_fermi_level_in_mid_gap_eV": 2.04, "growth_for_these_energies": {"favours_the_defect": "most", "chemical_potentials_from_elements_at_0_K_eV": {"Zn": -2.17, "Ba": -5.75}, "in_equilibrium_with": ["solid ZnO from the Materials Project", "solid Ba₈ZnNb₆O₂₄ (structure by analogy)"]}, "opposite_growth": {"chemical_potentials_from_elements_at_0_K_eV": {"Zn": -2.51, "Ba": -4.46}, "in_equilibrium_with": ["solid Ba₄Nb₂O₉ from the Materials Project"], "adds_to_formation_energy_eV": 1.62}, "unpaired_electrons": {"+3": 1, "+2": 0, "0": 0}}, "ground_state": {"method": "r²SCAN", "program": "our DFT code", "energy_above_hull_meV_per_atom": 0, "magnetic_order": "none"}, "notes_on_the_results": {"notes": ["Charges from +4 to −2 were calculated, in a supercell of 90 atoms whose images lie 10.0 Å apart. There, at one mean-value k-point, away from Γ, VASP relaxed 26 defect structures with PBEsol, and then, with r²SCAN, the best at each charge that the defect held. A relaxation stops, often at its first step in the second functional, once it is predicted to gain under 4 meV more in the first or 8 meV in the second, and that gain is counted. One that runs out of steps may have up to 50 meV left. The size correction (after Kumagai and Oba) uses a static permittivity of 36 to 60 by axis. Of two sites it is on the one that is lowest at a charge of 0, by 0.15 eV in PBEsol. Its other charges were started only there, and on another site its levels may differ.", "Aligned by the mean electrostatic potential, HSE06's valence-band top lies 0.75 eV below r²SCAN's, and its conduction-band bottom 0.31 eV above r²SCAN's, whose gap is 3.29 eV with the supercell's settings. Unless it is said below, a deep level stays put while those edges move, so its depth changes by that edge's shift.", "The level (+2/0) takes more than one electron at once (negative U), and there the charge +1 lies 0.16 eV higher with its hole self-trapped (and its self-interaction taken out).", "At a charge of 0, it has 4 O at 2.01 to 2.10 Å and 2 Nb at 3.05 Å, where Ba had 12 O at 2.90 Å and 4 Nb at 3.47 to 3.53 Å (of which 2 Nb are now 4.18 to 4.31 Å away and 8 O are now 3.21 to 3.94 Å away), and lies 1.2 Å off the site. At a charge of +2, it has 6 O at 1.98 to 3.08 Å and 3 Nb at 3.27 to 3.32 Å, where Ba had 12 O at 2.90 Å and 4 Nb at 3.47 to 3.53 Å (of which 1 Nb is now 4.71 Å away and 6 O are now 3.15 to 4.02 Å away), and lies 1.1 Å off the site, and one O atom has moved 1.6 Å towards the defect's site, and two O have formed a bond of 1.50 Å. At a charge of −2, it has 12 O at 3.00 to 3.06 Å, 5 Nb at 3.38 to 3.65 Å and 3 Zn at 3.47 Å, where Ba had 12 O at 2.90 Å, 5 Nb at 3.47 to 3.64 Å and 3 Zn at 3.54 Å. At a charge of +3, with one unpaired electron and 76% of the atoms' spin on two O, it has 6 O at 1.97 to 3.09 Å and 3 Nb at 3.25 to 3.32 Å, where Ba had 12 O at 2.90 Å and 4 Nb at 3.47 to 3.53 Å (of which 1 Nb is now 4.83 Å away and 6 O are now 3.12 to 3.93 Å away), and lies 1.1 Å off the site, and one O atom has moved 1.8 Å towards the defect's site, and two O have formed a bond of 1.37 Å.", "The following capture's numbers are only for information, and aren't settled, since the energy of one of its two charges isn't. At a charge of −2 the defect can capture a hole from the valence-band top, which frees 3.45 eV. The atoms then move, by 1.5 amu^½ Å in mass-weighted distance, and give 0.78 eV to phonons, so the emission peaks at 2.67 eV. Of that relaxation, 0.35 eV is the correction for the cell's size, mostly for the ions' polarisation beyond it. The motion and its forces are only those within the cell. By the forces that set off that motion, the phonons' mean energy is 54 meV, and so the Huang–Rhys factor is 14. That makes the band 0.48 eV wide at half its height in the cold, and 0.55 eV at 300 K. The two states' parabolas cross 2.3 eV up, which is the classical barrier to capture without light. Any error in HSE06's gap passes into these energies. This capture is at the level (−1/−2), 3.45 eV above the valence-band top and 0.90 eV below the conduction-band bottom. That isn't among the levels above, since the state at a charge of −1 misses being stable by 0.32 eV where it comes nearest. In that state, with one unpaired electron and 63% of the atoms' spin on one Zn, it has 12 O at 2.89 to 2.98 Å, 4 Nb at 3.41 to 3.50 Å and 2 Zn at 3.50 Å, where Ba had 12 O at 2.90 Å, 4 Nb at 3.47 to 3.53 Å and 2 Zn at 3.54 Å.", "At a charge of −2, but for the move of the conduction-band bottom to HSE06's, electrons are bound hardly more deeply than in the perfect crystal, if at all, and may lie on the host. So that charge isn't counted. Whether a charge more negative than 0 is stable isn't known, since that turns on an energy that this method can't give.", "These numbers aren't settled, and are only for information. With the Fermi level at the valence-band top, the formation energy came out at 6.14 eV at a charge of −1 and 9.59 eV at −2. Counted from the valence-band top, the runs put the level (0/−2) at 3.78 eV.", "With the Fermi level at the valence-band top, the formation energy is 1.40 eV at a charge of +1. By these runs that charge is never stable.", "O₂ is taken as no richer than at 1000 K and 1 bar, and all else is at 0 K. With the Fermi level less than 0.09 eV above the valence-band top its energy is below zero, so it would form until it had pushed the Fermi level back.", "The level (+3/+2) lies inside r²SCAN's own valence band, and would leave the gap if it moved with that edge to HSE06's. By this method, but for the move of the valence-band top to HSE06's, the last hole at a charge of +3 and +2 is bound hardly more deeply, if at all, than one that traps itself in the perfect crystal, which gains 0.48 eV with its self-interaction avoided. So it may belong or pass to the host, and those charges may not be stable. An electron that might trap itself beside it wasn't sought. This Zn has no valence electron left to give once the defect's charge is 0, so at +2 the further holes are on the host's atoms. Only the nearest neighbours are listed, so longer bonds may be left out. In such a compound of Nb, HSE06's gap may be too wide as well as too narrow, and the levels' depths err with it. The edges' error also passes into the formation energies of charged states, and of those with a shallow or localised carrier."], "on_the_method": {"known_error": "This sort of defect wasn't checked systematically, but donors' levels deeper than 0.1 eV were 0.4 eV from measured ones on average, and anion vacancies' 0.6 eV; formation energies were 0.5 eV off for Schottky and Frenkel pairs, nearly all in halides, and a like calculation of neutral oxygen vacancies was 0.8 eV off."}}, "run_times": {"this_property": ["Our DFT code, r²SCAN single point (15 atoms, 4×4×4 k-mesh): 7 s on 4 vCPUs (AMD EPYC).", "Our DFT code, HSE06 single point with band energies (15 atoms, 36 k-points, bands at 2 k-points): 39 s on 16 vCPUs (AMD EPYC).", "Our DFT code, r²SCAN single point with band energies (15 atoms, 100 k-points, bands at 4 k-points): 12 s on 4 vCPUs (AMD EPYC).", "Our DFT code, r²SCAN DFPT Γ-point phonons, permittivity and Born charges with their ground state (15 atoms, 4×4×4 k-mesh, further k-points of its own for the field's response): 24 s on 16 vCPUs (AMD EPYC).", "pydefect, finite-size charge corrections, 44 runs: 2 to 7 s each on 4 vCPUs, summing to 2.5 min.", "Its runs, timed or not, include those on the perfect crystal, and any on an element, but not those behind its hull of competing phases."]}}